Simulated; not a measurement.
{"formula": "K2Pb(SO4)2", "space_group": "R-3m", "property": "point defect", "of": {"defect": "V on Pb's site"}, "method": {"name": "r²SCAN supercell at one k-point, searched from several starting structures in PBEsol, relaxed in VASP, given its energies by single points in our DFT code, corrected for its size, and set against HSE06's band edges", "program": "VASP 6.6.1 for the supercells' structures, with our DFT code for their energies, our DFT code for the band edges and the permittivity, and pydefect 0.10.1 for the correction", "known_error": "Twenty-nine levels of Ti to Cu, nearly all in tetrahedral semiconductors, were 0.2 eV from measured ones on average, but both in gaps of over 3.5 eV were 0.8 too high; formation energies were 0.5 eV off for Schottky and Frenkel pairs, nearly all in halides, and a like calculation of neutral oxygen vacancies was 0.8 eV off. All those tests but the oxygen vacancies' had VASP's energies for the supercells, and not our DFT code's. The cells weren't relaxed again in our DFT code, which would usually change the energies only slightly. A capture's relaxation and emission peak are more sensitive to that."}, "notes": ["Charges from +3 to −1 were calculated, in a supercell of 78 atoms whose images lie 10.9 Å apart. There, at one mean-value k-point, away from Γ, VASP relaxed 27 defect structures with PBEsol, and then, with r²SCAN, the best at each charge that the defect held. A relaxation stops, often at its first step in the second functional, once it is predicted to gain under 4 meV more in the first or 8 meV in the second, and that gain is counted. One that runs out of steps may have up to 50 meV left. The size correction (after Kumagai and Oba) uses a static permittivity of 8 to 45 by axis.", "Where V has a partly filled d or f shell, its levels are less sure, since r²SCAN misplaces such a shell.", "The remaining notes are on the crystal's structure and ground state.", "The gap in r²SCAN is typically 20 to 30% too narrow, by our tests.", "With spin–orbit coupling a gap in r²SCAN is usually too narrow, so it needn't be nearer the real one than the gap without."], "caution": "Some of these results are doubtful; see the notes after them.", "values": {"host_band_gap_eV": 6.07, "stable_charges": [3, 2, 1, 0], "further_charges_may_be_stable": true, "transition_levels": [{"charges": "+3/+2", "above_valence_band_eV": 0.49, "below_conduction_band_eV": 5.57}, {"charges": "+2/+1", "above_valence_band_eV": 1.31, "below_conduction_band_eV": 4.75}, {"charges": "+1/0", "above_valence_band_eV": 2.77, "below_conduction_band_eV": 3.3}], "formation_energy_with_fermi_level_at_valence_band_top_eV": {"+3": -3.09, "+2": -2.6, "+1": -1.29, "0": 1.48}, "formation_energy_with_fermi_level_in_mid_gap_eV": 1.48, "growth_for_these_energies": {"favours_the_defect": "most", "chemical_potentials_from_elements_at_0_K_eV": {"V": -3.91, "Pb": -1.81}, "in_equilibrium_with": ["elemental S", "solid K₂SO₄ from the Materials Project", "solid V₉O₁₇", "solid KV(SO₄)₂ from the Materials Project"]}, "unpaired_electrons": {"+3": 0, "+2": 1, "+1": 2, "0": 3}, "capture_of_a_carrier": {"charge_before": 1, "captures": "electron", "zero_phonon_line_eV": 3.3, "relaxation_energy_eV": 1.54, "mean_phonon_energy_meV": 82, "huang_rhys_factor": 18.9, "classical_barrier_to_nonradiative_capture_eV": 0.5, "emission_peak_if_radiative_eV": 1.76, "emission_width_at_300_K_eV": 0.87}}, "structure": {"cell": {"a": 5.495, "c": 20.831}, "sites": [["K", "6c", 0, 0, 0.2019], ["Pb", "3a", 0, 0, 0], ["S", "6c", 0, 0, 0.4022], ["O", "6c", 0, 0, 0.3315], ["O", "18h", 0.1471, 0.8529, 0.5734]], "relaxed_in": "r²SCAN", "starting_structure": "a measured one from the Crystallography Open Database"}, "ground_state": {"method": "r²SCAN", "program": "our DFT code", "energy_above_hull_meV_per_atom": 0, "magnetic_order": "none"}, "notes_on_the_results": {"notes": ["Aligned by the mean electrostatic potential, HSE06's valence-band top lies 0.67 eV below r²SCAN's, and its conduction-band bottom 0.25 eV above r²SCAN's, whose gap is 5.15 eV with the supercell's settings. These values leave out spin–orbit coupling, which narrows the ground state's gap by 0.72 eV. Unless it is said below, a deep level stays put while those edges move, so its depth changes by that edge's shift.", "The formation energies and levels are from single points in our DFT code with r²SCAN, at the same k-point, on the structures that VASP relaxed: the perfect cell's and the defect's at charges of +3, +2, +1, 0 and −1. The elements' energies are our DFT code's too, as the chemical potentials are. The structures, the spins, the orbitals that decide which states count and the relaxation that follows a capture are VASP's. So are r²SCAN's own gap and band edges above, and the energy by which the perfect crystal traps a carrier, which therefore compares only roughly with the energies here.", "It isn't clear whether one of its orbitals shifts with a band edge from r²SCAN to HSE06, which leaves its acceptor level (between 5.70 and 6.07 eV above the valence-band top) unsettled.", "At a charge of +3, it has 6 O at 1.89 to 1.92 Å, where Pb had 12 O at 2.63 to 3.17 Å (of which 6 O are now 3.45 to 3.51 Å away), and 6 O atoms have moved 0.8 to 0.9 Å towards the defect's site. At a charge of +2, with one unpaired electron and 86% of the atoms' spin on one V, it has 6 O at 1.96 to 2.01 Å, where Pb had 12 O at 2.63 to 3.17 Å (of which 6 O are now 3.46 to 3.51 Å away), and 6 O atoms have moved 0.7 to 0.8 Å towards the defect's site. At a charge of +1, with two unpaired electrons and 96% of the atoms' spin on one V, it has 6 O at 2.04 to 2.16 Å, where Pb had 12 O at 2.63 to 3.17 Å (of which 6 O are now 3.45 to 3.48 Å away). At a charge of 0, with three unpaired electrons and 99% of the atoms' spin on one V, it has 6 O at 2.22 to 2.25 Å, where Pb had 12 O at 2.63 to 3.17 Å (of which 6 O are now 3.43 to 3.46 Å away).", "At a charge of +1 the defect can capture an electron from the conduction-band bottom, which frees 3.30 eV. The atoms then move, by 3.3 amu^½ Å in mass-weighted distance, and give 1.54 eV to phonons, so the emission peaks at 1.76 eV. Of that relaxation, 0.61 eV is the correction for the cell's size, mostly for the ions' polarisation beyond it. The motion and its forces are only those within the cell. By the forces that set off that motion, the phonons' mean energy is 82 meV, and so the Huang–Rhys factor is 19. That makes the band 0.83 eV wide at half its height in the cold, and 0.87 eV at 300 K. The two states' parabolas cross 0.50 eV up, which is the classical barrier to capture without light. Any error in HSE06's gap passes into these energies. Stiff modes rule the phonons' mean energy, so the Huang–Rhys factor is a lower bound. This isn't the light of a transition within V's own d or f shells, which wasn't calculated. The electron is taken from its band's edge, though by this method it first traps itself in this crystal, by 0.91 eV, which would lower the zero-phonon line by as much. In our tests in GaN, this method's emission peaks were 0.15 to 0.9 eV too low.", "These further numbers aren't settled. A state at a charge of −1 isn't counted, since a carrier is too loosely held for this method to be trusted on its energy. If it is counted, then by r²SCAN's own states, at +3, +2, +1, 0 and −1, (0/−1) lies 0.12 eV below the conduction-band bottom. A carrier in a wide orbital is counted from its band edge there, and moves with it from r²SCAN to HSE06. The energy of so spread an electron depends on the cell. At its one k-point, the perfect crystal's lowest empty level lies 0.13 eV above the conduction-band bottom.", "O₂ is taken as no richer than at 1000 K and 1 bar, and all else is at 0 K. With the Fermi level less than 1.30 eV above the valence-band top its energy is below zero, so it would form until it had pushed the Fermi level back.", "The level (+3/+2) lies inside r²SCAN's own valence band, and would leave the gap if it moved with that edge to HSE06's. By this method, the last hole at a charge of +3 is bound hardly more deeply, if at all, than one that traps itself in the perfect crystal, which gains 1.04 eV with its self-interaction avoided. So it may belong or pass to the host, and that charge may not be stable. Only the nearest neighbours are listed, so longer bonds may be left out. In such a compound of Pb, HSE06's gap may be too wide as well as too narrow, and the levels' depths err with it. The edges' error also passes into the formation energies of charged states, and of those with a shallow or localised carrier.", "The remaining notes are on the crystal's structure and ground state.", "Learned potentials relaxed some other structures of this formula and put them higher, and DFT didn't calculate them, so one may still be lower."]}, "run_times": {"this_property": ["Our DFT code, r²SCAN single point, 8 runs: from 7 s (13 atoms, 108 k-points) to 62 s (78 atoms, 1 k-point, spin-polarised, charged cell) on 4 vCPUs, summing to 4.5 min.", "Our DFT code, HSE06 single point with band energies (13 atoms, 36 k-points, bands at 3 k-points): 33 s on 16 vCPUs (AMD EPYC).", "Our DFT code, r²SCAN single point with band energies (13 atoms, 108 k-points, bands at 4 k-points): 6 s on 4 vCPUs (AMD EPYC).", "Our DFT code, r²SCAN DFPT Γ-point phonons, permittivity and Born charges with their ground state (13 atoms, 108 k-points, further k-points of its own for the field's response): 24 s on 16 vCPUs (AMD EPYC).", "pydefect, finite-size charge corrections, 28 runs: 2 to 4 s each on 4 vCPUs, summing to 83 s.", "Its runs, timed or not, include those on the perfect crystal, and any on an element, but not those behind its hull of competing phases."]}}